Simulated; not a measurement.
{"step": "SiHBr2* → SiHBr* + Br*", "face": "HfSi(210)", "about": "Part of a network of reactions for the thermal atomic layer deposition of HfSi on itself. The slab was cut from the crystal at rev-vdW-DF2's lattice (a = 6.878, b = 3.778, c = 5.234 Å), and is 6.0 Å thick, with its lowest 42% of atoms held and Si outermost. In rev-vdW-DF2 it had the lowest surface energy of 39 endings of 9 low-index faces that aren't polar, each in its smallest cell, at chemical potentials midway between those of the film's equilibria with its two neighbouring solids. In rev-vdW-DF2's tests of this slab with Cl, CO and an adatom, a finer k-mesh than the energies' moved an energy of adsorption by up to 0.004 eV (0.2%), a wider cell (where the site was the same) by 0.009 eV (0.5%), and more held layers by 0.07 eV (4.1%), where the percentages are of those energies' mean size.", "method": "Plane-wave PAW DFT in our DFT code. rev-vdW-DF2 made the structures and vibrations, from starts that learned potentials proposed, and r²SCAN+rVV10, optB88-vdW and RPBE are single points on those structures. optB88-vdW is close kin to rev-vdW-DF2, so their agreement shows little, and RPBE has no dispersion, so it binds large fragments too weakly. A star marks what is adsorbed. Each fragment is alone in its cell on a clean face, where a film that grows is crowded and rough. Energies are electronic, with no zero-point energy unless they say so. The slab is Hf24Si24, with its lowest 20 atoms held, in a cell of 1.07 nm² by 22.5 Å, with a dipole correction. Its k-mesh is 2×2 shifted for structures and 3×3 for energies, which are extrapolated from a Gaussian smearing of 0.2 eV. Each energy had a search for lower electronic states. rev-vdW-DF2's also tested for a magnet, and the other methods have spin only where it found one. Wavenumbers are with the slab held still, so by the reduced mass the stretch of a bond to one of its atoms is too low, by up to about half where that atom is much the lighter. Reactants and products are each at their lowest found, and apart, from runs that aren't among those timed here. Atoms count as bonded within 1.22 times the sum of their covalent radii plus 0.1 Å, and hollows of different stacking aren't told apart.", "search": "The learned potential PET-MAD began 18 scans and 40 guesses with the bonds half made, and refined the lowest, which it also tried at 24 other places. Another learned potential climbed from 32 copies of the lowest tops. DFT tried 2 of the lowest paths, and a lower one may exist. Moves between sites and conformers are taken to be faster than the step. One calculator jumped between all these structures, which is the likely cause of any warning on its trajectory's energy.", "known_errors": ["Against 15 barriers of small molecules on Ru, Rh, Ir and NiAl, derived from measurements (three are those of functionals that match molecular beams, one of them RPBE), the mean absolute error was 0.41 eV (46% of the mean size) in rev-vdW-DF2, 0.50 (55%) in r²SCAN+rVV10, 0.35 (39%) in optB88-vdW and 0.16 (18%) in RPBE. On average rev-vdW-DF2 put the 7 from the gas 0.56 eV (77%) too low, the 5 splittings on the surface 0.29 eV (31%) too low and the 3 recombinations 0.28 eV (22%) too high. In rev-vdW-DF2, 29 differences between them of over 0.2 eV (0.87 on average) were 58% off, and 86% had the right sign. So rev-vdW-DF2 missed our pass mark (0.2 eV and 25%, with differences under 50% off and 85% right in sign). RPBE met it. Trends between faces are barely tested. No measured case had a halogen, a precursor or a large ligand, or was on Mo or a silicide.", "A random 162 steps were searched again on PET-MAD alone, about three times as hard and from another seed. In rev-vdW-DF2 its top was over 0.1 eV lower (about 14% of a typical barrier) in 24, and that much higher in 11. Only 10 of the lower ones were converged saddles that lead to the products, and those were at most 0.5 eV lower.", "As a test of the program alone, VASP made r²SCAN+rVV10 single points on the same structures for 1099 steps of smaller fragments without spin. Its barriers differed from our DFT code's by a mean 0.004 eV (0.6% of their mean size), and by at most 0.03."], "outcome": "The top is a saddle that was converged on DFT's forces, with a negative curvature along its mode. DFT relaxations from its two sides gave the structures before and after it. Those could stop at 0.05 eV/Å, so either may be a shelf and no true minimum.", "top_above_the_reactants_eV": {"rev-vdW-DF2": 0.07, "r²SCAN+rVV10": 0.1, "optB88-vdW": 0.07, "RPBE": 0.09, "range": "0.03 eV, of values near zero (0.03 eV without RPBE)"}, "reaction_energy_eV": {"rev-vdW-DF2": -0.29, "r²SCAN+rVV10": -0.29, "optB88-vdW": -0.27, "RPBE": -0.29, "range": "0.02 eV, 7% of their mean size (0.02 eV without RPBE)", "signs": "agree"}, "rates": {"about": "By transition-state theory, at kT/h over the highest in free energy of the top and the two sides, with no tunnelling, diffusion or count of equivalent paths. Where two fragments meet, a constant is per site, and is to be multiplied by both coverages. The adsorbate's atoms vibrate harmonically on a rigid slab, with imaginary modes and those under 50 cm⁻¹ raised to that, which understates the entropy of what is loosely bound.", "°C": [200, 300, 400], "forward": {"rev-vdW-DF2_zero_point_change_to_the_top_eV": -0.02, "rev-vdW-DF2_prefactor_over_the_top_at_300_°C_per_s": "4.2e+12", "log10_rate_constant_per_s": {"rev-vdW-DF2": [12.0, 12.1, 12.2], "r²SCAN+rVV10": [11.7, 11.9, 12.0], "optB88-vdW": [12.1, 12.2, 12.3], "RPBE": [11.9, 12.0, 12.1], "range": [0.4, 0.3, 0.3], "range_without_RPBE": [0.4, 0.3, 0.3]}}, "backward": {"rev-vdW-DF2_zero_point_change_to_the_top_eV": -0.01, "rev-vdW-DF2_prefactor_over_the_top_at_300_°C_per_s": "3.3e+12", "log10_rate_constant_per_s": {"rev-vdW-DF2": [8.7, 9.4, 9.9], "r²SCAN+rVV10": [8.5, 9.2, 9.7], "optB88-vdW": [9.0, 9.7, 10.1], "RPBE": [8.6, 9.3, 9.8], "range": [0.5, 0.5, 0.4], "range_without_RPBE": [0.5, 0.5, 0.4]}}}, "in_rev-vdW-DF2": {"apart": {"SiHBr2*": "Br to 1 Hf (×2); Si to 1 Hf", "Br*": "Br to 1 Hf", "SiHBr*": "Si to 2 Hf and 1 Si; H to 1 Hf; Br to 1 Hf"}, "along_the_path": {"before": {"eV_against_the_top_on_the_structures_mesh": -0.07, "parting_Br1–Si2_Å": 2.48, "bonded": "Br to 1 Hf (×2); Si to 1 Hf"}, "top": {"eV_against_the_top_on_the_structures_mesh": 0.0, "parting_Br1–Si2_Å": 2.87, "bonded": "Br to 1 Hf (×2); Si to 2 Hf"}, "after": {"eV_against_the_top_on_the_structures_mesh": -0.36, "parting_Br1–Si2_Å": 4.44, "bonded": "Br to 1 Hf (×2); Si to 2 Hf and 1 Si"}}, "at_the_top": {"bonds_to_the_slab_Å": {"Br1–Hf(s)": [2.69], "Si2–Hf(s)": [2.57, 3.28], "Br4–Hf(s)": [2.73]}, "own_bonds_Å": {"Br1–Si2": 2.87, "Si2–H3": 1.51, "Si2–Br4": 2.46}, "bader_charge_e": -0.86, "bader_charges_e": {"Br1": -0.58, "Si2": 0.93, "H3": -0.62, "Br4": -0.6}, "work_function_eV": {"clean": 4.4, "with_it": 4.75}, "d_band_centre_of_the_bonded_atoms_when_clean_eV": 1.4, "largest_move_of_a_slab_atom_Å": 0.23, "wavenumbers_cm-1": "123i 40 56 58 83 130 145 224 291 469 683 2055", "structure_Å": "Br1 0.00 0.00 2.39; Si2 0.24 2.76 1.62; H3 0.80 3.30 2.91; Br4 -2.06 3.18 2.36; Hf(s) 0.16 -0.70 -0.21; Hf(s) 0.80 2.56 -0.89; Hf(s) -2.19 3.90 -0.27"}}, "run_times": ["a search for a fragment's poses with the learned potential PET-MAD (52 atoms): 236 s on 16 vCPUs (AMD EPYC).", "a search for a step's saddles with the learned potential PET-MAD (52 atoms): 397 s on 16 vCPUs (AMD EPYC).", "rev-vdW-DF2 search for a saddle and its ends in our DFT code, with the learned potential PET-MAD choosing the steps (52 atoms): 1,038 s on 16 vCPUs (Intel Xeon).", "rev-vdW-DF2 relaxation of a slab in our DFT code (48 atoms): 69 s on 16 vCPUs (Intel Xeon).", "rev-vdW-DF2 single point on a slab in our DFT code, with a search for lower electronic states, 3 runs (48 to 52 atoms): 25 to 256 s each on 16 vCPUs (AMD EPYC, Intel Xeon).", "r²SCAN+rVV10 single point on a slab in our DFT code, with a search for lower electronic states, 2 runs (48 to 52 atoms): 89 to 90 s each on 16 vCPUs (AMD EPYC, Intel Xeon).", "optB88-vdW single point on a slab in our DFT code, with a search for lower electronic states, 2 runs (48 to 52 atoms): 50 s each on 16 vCPUs (AMD EPYC).", "RPBE single point on a slab in our DFT code, with a search for lower electronic states, 2 runs (48 to 52 atoms): 24 to 83 s each on 16 vCPUs (AMD EPYC, Intel Xeon).", "searches for saddles and their ends with a learned potential, and not DFT (52 atoms): 20 s on one shared H100.", "rev-vdW-DF2 force constants of an adsorbate by finite differences in our DFT code (52 atoms): 451 s on 16 vCPUs (AMD EPYC)."]}